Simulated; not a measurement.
{"formula": "Li2MgSiS4", "space_group": "Pmn2_1", "property": "spin–orbit splittings at the band edges", "method": {"name": "r²SCAN with spin–orbit coupling", "program": "dft", "known_error": "In our tests on 11 semiconductors with no atom heavier than tellurium, r²SCAN's split-off energies were typically 5% under the measured ones (in Carrier and Wei, arXiv:cond-mat/0403409), while its gaps are usually too narrow, and its spin splittings have had only one test against measurement (Sakano et al., arXiv:1205.3005)."}, "notes": ["The bands, and so the gap, were made self-consistent with spin–orbit coupling, with no atom moved.", "Coordinates of k are in the reciprocal axes of the conventional cell.", "The remaining notes are on the crystal's structure and ground state.", "The gap in r²SCAN is typically 20 to 30% too narrow, by our tests."], "values": {"r²SCAN_gap_without_the_coupling_eV": 3.8, "r²SCAN_gap_with_the_coupling_eV": 3.8, "valence_top_at": "Γ", "conduction_bottom_at": "zone-boundary point k = (0, 0.5, 0)", "valence_spin_splitting_meV": 0, "valence_spin_splitting_coefficient_α_eV_Å": "under 0.05", "conduction_spin_splitting_meV": 0, "conduction_spin_splitting_coefficient_α_eV_Å": "under 0.05"}, "structure": {"cell": {"a": 7.566, "b": 6.814, "c": 6.253}, "sites": [["Li", "4b", 0.245, 0.1692, 0], ["Mg", "2a", 0, 0.3551, 0.4972], ["Si", "2a", 0, 0.6728, 0.0024], ["S", "2a", 0, 0.3771, 0.8924], ["S", "2a", 0, 0.6827, 0.3428], ["S", "4b", 0.2285, 0.825, 0.8887]], "relaxed_in": "r²SCAN", "starting_structure": "a calculated one from the Alexandria database"}, "ground_state": {"method": "r²SCAN", "program": "dft", "energy_above_hull_meV_per_atom": 0, "magnetic_order": "none"}, "notes_on_the_results": {"notes": ["Without the coupling, neither edge is a threefold level that lies clear of the other bands, so no split-off energy is given.", "Spins at the valence edge: the band's two branches lie within 1 meV of each other. Near Γ they have no splitting that is linear in k, or one with a coefficient under 0.05 eV Å. The fit gives about 0.012, which is too small to be resolved here.", "Spins at the conduction edge: the band's two branches lie within 1 meV of each other. Near the zone-boundary point k = (0, 0.5, 0) they have no splitting that is linear in k, or one with a coefficient under 0.05 eV Å. The fit gives about 0.005, which is too small to be resolved here."]}, "run_times": {"this_property": ["r²SCAN+SOC single point with band energies (16 atoms, 36 k-points, with a search for the band edges over many further k-points): 1.8 min on 16 vCPUs (Intel Xeon)."]}}